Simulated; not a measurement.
{"formula": "K2AgIn3Se6", "space_group": "C2/c", "property": "relaxed structure and formation energy", "method": {"name": "r²SCAN+rVV10", "program": "dft", "known_error": "On compounds with a large volume per atom in our tests, it missed measured formation enthalpies by 0.06 eV per atom and volumes by 1.7% on average. Its competing phases and elements may have used any of our builds. Put on one zero, their energies agreed within 0.13 meV per atom in nine of ten, but about one magnetic run in fifty ended in another state."}, "notes": ["A learned potential took the relaxation's first steps, and DFT finished it. No distortion of lower symmetry was looked for, except any that an order of spins or orbitals brings, so the crystal may be unstable against one.", "The hull is built from a list of measured and predicted phases of these elements, in the same method. Most of those were relaxed by a learned potential and then loosely by DFT, which in a few left the potential's cell as it was.", "In our tests the cohesive energies of 22 transition metals missed by 0.4 eV per atom on average, and a compound carries its elements' errors in proportion.", "A label such as K1 counts that element's sites, in the structure's order.", "The formation energy is relative to bcc K, fcc Ag, fcc In and trigonal Se.", "r²SCAN+rVV10 puts Cu's and Ag's filled d levels too high, so such a compound's gap is typically 0.6 to 1.1 eV too narrow, and can close."], "values": {"formation_energy_eV_per_atom": -0.908, "energy_above_hull_meV_per_atom": 0, "cohesive_energy_eV_per_atom": 3.34, "band_gap_eV": 1.58, "gap_is_direct": true, "least_direct_gap_eV": 1.58, "density_g_per_cm3": 4.65, "volume_Å3_per_atom": 29.87, "magnetic_order": "none", "dimensions_of_bonding": 3, "is_polar": false, "nearest_neighbours_Å": {"In–Se": 2.57, "Ag–Se": 2.64, "K–Se": 3.29}, "neighbours": {"K1 and K2": "7 Se at 3.29 to 3.67 Å", "Ag1 and Ag2": "4 Se at 2.64 to 2.68 Å [AgSe₄ tetrahedron, angles 104 to 118°]", "In1, In2 and In3": "4 Se at 2.57 to 2.61 Å [InSe₄ tetrahedron, angles 100 to 120°]", "Se1 and Se5": "2 In at 2.60 to 2.61 Å (105° apart) and 3 K at 3.29 to 3.67 Å", "Se2, Se3, Se4 and Se6": "2 In at 2.57 to 2.59 Å, 1 Ag at 2.64 to 2.68 Å and 2 K at 3.30 to 3.49 Å"}, "shortest_distances_of_other_pairs_Å": {"K–Ag": 3.97}, "lowest_mixture_of_other_formulas": [{"formula": "KInSe2", "space_group": "I4/mcm", "share_of_atoms": 0.667, "formation_energy_eV_per_atom": -1.109, "structure_is_by_analogy": true}, {"formula": "AgInSe2", "space_group": "I-42d", "share_of_atoms": 0.333, "formation_energy_eV_per_atom": -0.499, "structure_is_from": "the Materials Project"}], "energy_above_that_mixture_meV_per_atom": -2}, "measured": ["Measured: volume 29.69 Å³/atom (293 K, diffraction)."], "structure": {"cell": {"a": 11.674, "b": 11.668, "c": 21.268, "beta": 98.1}, "sites": [["K", "8f", 0.07, 0.1775, 0.0837], ["K", "8f", 0.1545, 0.4504, 0.4163], ["Ag", "4e", 0, 0.0628, 0.25], ["Ag", "4e", 0, 0.5667, 0.25], ["In", "8f", 0.0355, 0.1845, 0.8901], ["In", "8f", 0.2132, 0.4364, 0.6107], ["In", "8f", 0.247, 0.186, 0.75], ["Se", "8f", 0.046, 0.3345, 0.5375], ["Se", "8f", 0.0995, 0.4258, 0.1743], ["Se", "8f", 0.118, 0.0531, 0.6736], ["Se", "8f", 0.1396, 0.2018, 0.3262], ["Se", "8f", 0.1565, 0.0363, 0.9628], ["Se", "8f", 0.1563, 0.317, 0.8267]], "relaxed_in": "r²SCAN+rVV10", "before_relaxation": {"source": "a calculated one from the Materials Project", "space_group": "C2/c", "cell": {"a": 11.748, "b": 11.724, "c": 21.384, "beta": 98.1}, "sites": [["K", "8f", 0.0699, 0.1773, 0.0831], ["K", "8f", 0.1549, 0.4498, 0.4168], ["Ag", "4e", 0, 0.0625, 0.25], ["Ag", "4e", 0, 0.5653, 0.25], ["In", "8f", 0.0351, 0.1862, 0.8886], ["In", "8f", 0.2146, 0.4369, 0.6117], ["In", "8f", 0.2471, 0.186, 0.75], ["Se", "8f", 0.0483, 0.334, 0.5393], ["Se", "8f", 0.1006, 0.4261, 0.1748], ["Se", "8f", 0.1171, 0.0544, 0.6744], ["Se", "8f", 0.1397, 0.201, 0.3254], ["Se", "8f", 0.1564, 0.0385, 0.9609], ["Se", "8f", 0.1556, 0.3175, 0.8257]]}}, "notes_on_the_results": {"notes": ["Through its 4 Se, each Ag shares corners with 8 In. Through their 4 Se, In1 and In2 each share corners with 2 Ag and 4 In (In–Se–In 105 to 106°). Through its 4 Se, In3 shares corners with 4 Ag and 4 In (In–Se–In 106°). That count leaves out K.", "The KInSe₂ in the mixture lies 14 meV per atom below a measured form, which is in space group C2/c (COD 1526917).", "No moments survive from a start with parallel spins.", "The band gap is direct, at Γ."]}, "run_times": {"relaxation_and_ground_state": ["The learned potential PET-MAD, first guess at the structure, which DFT may not use (48 atoms): 10 s on 4 vCPUs (AMD EPYC).", "r²SCAN+rVV10 single point, 2 runs (48 atoms): 36 s (36 k-points) and 68 s (9 k-points, spin-polarised) on 16 vCPUs.", "r²SCAN+rVV10 relaxation (48 atoms, 9 k-points, 6 steps): 25 s on 16 vCPUs (AMD EPYC).", "r²SCAN+rVV10 single point with band energies, 2 runs (48 atoms, 9 k-points): 27 s (bands at 5 k-points) and 38 s (bands at 40 k-points) on 16 vCPUs (AMD EPYC).", "Together these used 52 vCPU-minutes."]}}